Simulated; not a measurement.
{"step": "Si• + NH₃ → Si–NH₂ + H", "site": "a dangling bond on Si, backed by two Si and one O", "place": "0.6 Å into the Si from interface 2, the lower (001) face of Si under Al₂O₃", "stack": "Al₂O₃ on Si(001)", "series": ["a molecule that passivates one dangling bond and frees an H atom (at H120, a dangling bond on Si, backed by two Si and one O) in a stack of Al₂O₃ on Si(001), by the molecule", "the step X• + NH₃ → X–NH₂ + H (X is the site's own atom), at the dangling bonds in a stack of Al₂O₃ on Si(001)"], "model": "The clean cell has 255 atoms and is 10.9 × 10.9 Å in the plane. It repeats 17 Å of Si and 15 Å of amorphous Al₂O₃, with no vacuum. The cell is a periodic stack of 17 Å of Si(001), at its own r²SCAN lattice in the plane, and 15 Å of amorphous Al₂O₃, of about 3.2 g/cm³. The channel's two faces have 24 Si–O and 4 Si–H bonds, and 2 Si–Si between their own atoms. The film has just enough oxygen to close every shell. The learned potentials NEP89 and PET-MAD melted the film and cooled it over about 110 ps, with restraints that kept the faces' chosen bonds, the layers and a small dipole, and kept it from crystallising. It was chosen from several such quenches for a clean gap and a weak field in the channel, in r²SCAN. r²SCAN made and undid 12 defects in it, to let it settle, and relaxed its atoms and its period. A real interface has many local structures, and this is only one model. The disorder of so small a cell leaves a built-in field of about 0.7 V/nm in the film, in HSE06, which shifts its levels with depth.", "method": "Plane-wave PAW DFT in our DFT code, with waves that fade out about a cutoff of 510 eV and end at 561, the one k-point (¼, ¼, ¼) and 0.01 eV of Gaussian smearing. A model of springs sketched routes for this step, with its possible partners and the sides from which they meet. PET-MAD and another learned potential followed those, and proposed 7 routes. The meta-GGA r²SCAN took a single point at each one's top, and relaxed the ends of each, with all atoms free in a fixed lattice. It ran a climbing-image nudged elastic band of five inner images on 3 of them, and the one with about the lowest top is given, with a preference for the named bonds and for low ends. The screened hybrid HSE06 then relaxed that route's ends and band again. The values in the double range-separated hybrid HISS and the long-range corrected hybrid LC-ωPBE are single points on HSE06's structures. The values in r²SCAN+rVV10 and the GGA RPBE are single points on r²SCAN's structures. The periodic images of each stage's fitted dipole are removed by this study's own model of layered dielectrics. Every functional's start, top and end were solved with a search for lower electronic states. This is one step at one site of one model, and another mechanism can be lower. The energies have no vibrations, tunnelling or temperature.", "known_errors": "Against 10 measured activation energies of H₂'s reaction with dangling bonds and of the H's loss, with zero-point terms, HSE06 was 0.35 eV off on average (16% of their size). That missed our marks, but beat predicting no change between like cases. The others' mean misses were: HISS 0.36 eV (17%), r²SCAN 0.39 eV (18%). At the Si and Ge of a channel, its barriers counted from H₂ in the gas were on average 0.33 eV too low (21%), and its energies to free an H atom 0.48 eV too high (18%). Some of the measured barriers count from H₂ dissolved in the oxide, which could move that first error by 0.1 eV (6%) either way. Those are all in Si, SiGe, SiC or SiO₂, and no other material's, passivant's or step's energy was checked. In 162 cases drawn at random, a wider search from another seed found a top over 0.1 eV lower in r²SCAN for 11, by up to 1.05 eV (65% of its barrier). In 124 cases, VASP's r²SCAN barrier on the same structures differed by 0.01 eV on average (0.9%). A site alone was relaxed once from the clean stack's structure, with no search for lower forms. ", "notes": ["In HSE06 and r²SCAN the step between the relaxed ends differs from its name, as Si2–N256 is bonded at both ends.", "In HSE06 and r²SCAN the H that is given off ends bonded to Si13, and not as a free atom.", "The two paths differ in whether O227–Al253 changes, so some of the functionals' spread may come from that.", "In HSE06, HISS, r²SCAN, r²SCAN+rVV10 and RPBE the start has an electron in the stack's own bands, or on atoms further from the site. Its energy then may depend on this thin cell, so no barrier or reaction energy uses it.", "In LC-ωPBE the start has spin or a change of bonds elsewhere in the stack. Its energy then depends on this thin cell, so no barrier or reaction energy uses it."], "conventions": "The reaction energy is the end's less the start's. Each is this route's own local minimum, with the reactants or the products side by side, and their lowest form can lie well under it. Atoms keep their numbers in the clean stack, but for added ones and the site's own H, which follow those, and z runs across the layers. Each near atom is given in one periodic image, so a bond may cross the cell's edge. An IAO charge is an atom's charge in our DFT code's intrinsic atomic orbitals.", "bonds_in_HSE06": {"broken": ["N256–H259"], "formed": ["Si13–H259", "Al145–N256"]}, "reverse_barrier_eV": {"HSE06": 1.03, "HISS": 1.15, "LC-ωPBE": 1.21, "r²SCAN": 1.02, "r²SCAN+rVV10": 1.01, "RPBE": 0.87}, "eV over the neutral dangling bond alone and NH₃ in the gas": {"top": {"HSE06": 0.88, "HISS": 1.0, "LC-ωPBE": 1.09, "r²SCAN": 0.57, "r²SCAN+rVV10": 0.3, "RPBE": 1.21}, "end": {"HSE06": -0.15, "HISS": -0.15, "LC-ωPBE": -0.12, "r²SCAN": -0.45, "r²SCAN+rVV10": -0.71, "RPBE": 0.34}}, "paths": {"HSE06": {"distance_along_it_angstrom": [0.0, 0.62, 1.04, 1.59, 2.35, 3.08, 3.71], "uncorrected_energy_eV": [0.0, 0.01, 0.06, 1.03, 0.41, 0.09, 0.0], "lengths_angstrom": {"Si2–N256": [1.91, 1.92, 1.95, 1.82, 1.74, 1.83, 1.86], "Si13–H259": [2.8, 2.77, 2.6, 1.94, 1.55, 1.55, 1.56], "Al145–N256": [3.45, 3.39, 3.42, 3.4, 2.9, 2.29, 2.14], "N256–H259": [1.03, 1.03, 1.03, 1.45, 2.36, 2.58, 2.62]}}, "r²SCAN": {"distance_along_it_angstrom": [0.0, 0.49, 1.04, 1.65, 2.15, 3.13, 3.22], "uncorrected_energy_eV": [0.0, 0.05, 0.9, 0.37, 0.15, -0.12, -0.13], "lengths_angstrom": {"Si2–N256": [1.93, 1.95, 1.83, 1.73, 1.79, 1.86, 1.87], "Si13–H259": [2.77, 2.59, 1.94, 1.55, 1.55, 1.56, 1.56], "Al145–N256": [3.31, 3.4, 3.39, 3.03, 2.59, 2.13, 2.13], "O227–Al253": [2.45, 2.52, 2.54, 2.54, 2.43, 2.12, 2.12], "N256–H259": [1.03, 1.04, 1.44, 2.23, 2.49, 2.61, 2.61]}}}, "hydrogen's_vibrations_in_r²SCAN": {"moving_atoms_with_all_others_held": ["H259"], "harmonic_modes_per_cm": {"start": [1088, 1199, 3159], "top": ["1210i", 878, 903], "end": [460, 536, 1744]}, "zero_point_energy_to_add_eV": {"barrier": {"H": -0.227, "D": -0.161}, "reverse_barrier": {"H": -0.059, "D": -0.042}, "reaction_energy": {"H": -0.168, "D": -0.119}}}, "rates": {"about": "Estimates as (kT/h) exp(−barrier/kT), with any zero-point term above, and with no entropy or tunnelling. They are for atoms that already lie as at that end, so the supply of a reactant isn't in them. A barrier under 0.15 eV has none, nor has a path with no top between its ends, or an end that is held or that lies over a dip. The isotope ratio is from the harmonic partition functions of the modes above. An error of 0.1 eV is a factor of 18 at 125 °C, and of 6 at 400 °C.", "reverse at 125 °C": {"log10_per_second": {"HSE06": 0.6, "HISS": -0.9, "LC-ωPBE": -1.7, "r²SCAN": 0.8, "r²SCAN+rVV10": 0.9, "RPBE": 2.7}, "spread_in_decades": 4.4, "rate_over_that_with_D_for_every_moving_H": 2.0}, "reverse at 400 °C": {"log10_per_second": {"HSE06": 5.9, "HISS": 5.0, "LC-ωPBE": 4.5, "r²SCAN": 6.0, "r²SCAN+rVV10": 6.0, "RPBE": 7.1}, "spread_in_decades": 2.6, "rate_over_that_with_D_for_every_moving_H": 1.6}}, "electrons_in_HSE06": {"gap of Si, eV": 1.13, "start": {"iao_charges": {"N256": -0.66, "H257": 0.34, "H258": 0.32, "H259": 0.34, "Si2": 0.88}, "hirshfeld_spins": {"Si21": 0.03, "Si26": 0.03, "Si30": 0.02, "Si10": 0.02}}, "top": {"iao_charges": {"N256": -0.74, "H257": 0.32, "H258": 0.31, "H259": 0.1, "Si2": 0.9}, "hirshfeld_spins": {"H259": 0.14, "Si13": 0.11, "N256": 0.11, "Si21": 0.09}, "localised orbitals over the valence edge of Si": [{"eV": 1.01, "spin": "up", "filling": 1.0, "largest_shares": {"H259": 0.17, "Si22": 0.09, "Si21": 0.08, "Si5": 0.08}}]}, "end": {"iao_charges": {"N256": -0.81, "H257": 0.32, "H258": 0.32, "H259": -0.11, "Si2": 0.92}, "hirshfeld_spins": {"Si5": 0.17, "Si22": 0.15, "H259": 0.13, "Si13": 0.12}, "localised orbitals over the valence edge of Si": [{"eV": 0.09, "spin": "up", "filling": 1.0, "largest_shares": {"Si22": 0.14, "H259": 0.12, "Si5": 0.12, "Si13": 0.1}}, {"eV": 1.04, "spin": "down", "filling": 0.0, "largest_shares": {"H259": 0.13, "Si5": 0.13, "Si22": 0.13, "Si13": 0.09}}]}}, "ends_in_HSE06": {"start": [{"atom": "N256", "bonds_angstrom": {"H258": 1.014, "H259": 1.027, "H257": 1.031, "Si2": 1.911}, "bond_angles_degrees": [104.1, 104.2, 105.3, 108.5, 109.4, 123.5]}, {"atom": "H257", "bonds_angstrom": {"N256": 1.031}}, {"atom": "H258", "bonds_angstrom": {"N256": 1.014}}, {"atom": "H259", "bonds_angstrom": {"N256": 1.027}}, {"atom": "Si2", "bonds_angstrom": {"O116": 1.644, "N256": 1.911, "Si10": 2.303, "Si9": 2.334}, "bond_angles_degrees": [90.9, 109.7, 111.2, 112.4, 113.1, 118.0]}], "end": [{"atom": "N256", "bonds_angstrom": {"H257": 1.022, "H258": 1.023, "Si2": 1.859, "Al145": 2.139}, "bond_angles_degrees": [101.7, 101.7, 105.2, 105.7, 109.0, 130.2]}, {"atom": "H257", "bonds_angstrom": {"N256": 1.022}}, {"atom": "H258", "bonds_angstrom": {"N256": 1.023}}, {"atom": "H259", "bonds_angstrom": {"Si13": 1.558}}, {"atom": "Si2", "bonds_angstrom": {"O116": 1.65, "N256": 1.859, "Si9": 2.344, "Si10": 2.348}, "bond_angles_degrees": [104.8, 106.0, 108.5, 110.3, 111.1, 116.3]}]}, "near_atoms_in_HSE06_angstrom": {"start": {"H259": [-0.52, 0.1, -0.27], "N256": [-1.14, 0.59, -0.93], "H257": [-0.56, 1.35, -1.3], "H258": [-1.32, -0.07, -1.67], "Si13": [1.83, -0.58, 1.1], "Si5": [0.95, -2.39, -0.24], "Si21": [0.47, 0.92, 2.44], "Si2": [-2.51, 1.32, 0.19], "O123": [0.57, -2.16, -1.81], "Si10": [-0.95, 2.5, 1.4], "O124": [2.43, 0.92, -1.52], "Si6": [3.32, 0.66, -0.21], "Si12": [-0.75, -3.14, 1.25], "O125": [0.24, 3.16, -1.58], "Si9": [-3.65, -0.41, 1.26], "Si7": [0.0, 3.98, -0.19], "O179": [0.52, 1.53, -3.71], "O217": [-0.7, -0.87, -3.87], "Al133": [2.22, 1.39, -3.15], "O116": [-3.55, 2.28, -0.65], "Al160": [0.35, -2.37, -3.53], "O147": [-3.4, 0.45, -2.81], "O122": [-2.49, -3.52, -1.18], "Al145": [-2.44, -0.73, -3.83], "Al229": [-0.1, 3.16, -3.26], "Al172": [-0.37, 0.64, -5.0], "Si20": [-2.39, 3.81, 2.64], "O165": [-1.77, 3.01, -3.87], "O176": [-3.32, -2.22, -3.76], "Si3": [-4.79, 3.35, -0.2]}, "top, those over 0.1 Å from the start": {"H259": [0.0, 0.0, 0.0], "N256": [-1.13, 0.37, -0.82], "H257": [-0.58, 0.94, -1.46], "H258": [-1.31, -0.53, -1.26], "Si13": [1.6, -0.52, 0.96], "Si2": [-2.44, 1.23, 0.1], "O123": [0.54, -2.26, -1.85], "O125": [0.31, 3.24, -1.61]}, "end, those over 0.1 Å from the start": {"H259": [0.5, -0.29, 0.03], "N256": [-1.65, 0.09, -1.41], "H257": [-0.74, 0.51, -1.61], "H258": [-1.38, -0.78, -0.94], "Si13": [1.69, -0.57, 1.0], "Si5": [0.97, -2.59, -0.29], "Si2": [-2.52, 1.09, -0.12], "O123": [0.59, -2.33, -1.83], "Si10": [-0.97, 2.31, 1.16], "O125": [0.37, 3.34, -1.66], "O217": [-0.58, -0.86, -3.86], "O147": [-3.65, 0.67, -2.89], "O122": [-2.54, -3.47, -1.08], "Al145": [-2.28, -0.49, -3.37], "Si20": [-2.36, 3.65, 2.51], "O165": [-1.79, 3.11, -3.85], "O176": [-3.23, -1.99, -3.64]}}, "other_routes_in_r²SCAN": ["Its top lies 0.01 eV under the given one's, and in it Si5–N256 also breaks and N256–H259 doesn't change as named.", "Its top lies 0.07 eV over the given one's, and in it Si2–N256 doesn't change as named."], "run_times": ["r²SCAN relaxation in our DFT code (255 atoms): 63 s on 16 vCPUs (AMD EPYC).", "r²SCAN single point with a search for lower states in our DFT code, 2 runs (254 to 255 atoms): 123 to 339 s each on 16 vCPUs (AMD EPYC, Intel Xeon).", "sketches of the reaction's routes from a model of springs: 4 s on 2 vCPUs (AMD EPYC).", "searches for saddles and their ends with a learned potential, and not DFT (258 atoms): 89 s on one shared H100.", "r²SCAN single point in our DFT code, 7 runs (258 atoms): 55 to 161 s each on 16 vCPUs (AMD EPYC, Intel Xeon).", "r²SCAN relaxation of a reaction's end in our DFT code, 14 runs (254 to 258 atoms): 140 to 702 s each on 16 vCPUs (AMD EPYC, Intel Xeon).", "search of the reaction's routes with the learned potential PET-MAD (258 atoms): 941 s on 16 vCPUs (Intel Xeon).", "r²SCAN relaxation of a reaction's end in our DFT code (258 atoms): 23 s on one H100.", "r²SCAN elastic band in our DFT code, 3 runs (258 atoms): 83 to 103 s each on one H100.", "r²SCAN single point with a search for lower states in our DFT code, 3 runs (258 atoms): 13 to 14 s each on one H100.", "HSE06 relaxation in our DFT code (255 atoms): 289 s on 16 vCPUs (AMD EPYC).", "HSE06 single point with a search for lower states in our DFT code (255 atoms): 433 s on 32 vCPUs (AMD EPYC).", "HSE06 relaxation of a reaction's end in our DFT code, 3 runs (254 to 258 atoms): 20 to 33 s each on one H100.", "HSE06 elastic band in our DFT code (258 atoms): 225 s on one H100.", "HSE06 single point with a search for lower states in our DFT code, 4 runs (254 to 258 atoms): 32 to 39 s each on one H100.", "HISS single point with a search for lower states in our DFT code, 4 runs (254 to 258 atoms): 48 to 50 s each on one H100.", "HISS single point with a search for lower states in our DFT code (255 atoms): 512 s on 32 vCPUs (AMD EPYC).", "RPBE single point with a search for lower states in our DFT code, 4 runs (254 to 258 atoms): 12 s each on one H100.", "RPBE single point with a search for lower states in our DFT code (255 atoms): 220 s on 16 vCPUs (Intel Xeon).", "r²SCAN+rVV10 single point with a search for lower states in our DFT code, 4 runs (254 to 258 atoms): 13 to 14 s each on one H100.", "r²SCAN+rVV10 single point with a search for lower states in our DFT code (255 atoms): 202 s on 16 vCPUs (Intel Xeon).", "LC-ωPBE single point with a search for lower states in our DFT code, 4 runs (254 to 258 atoms): 72 to 113 s each on one H100.", "LC-ωPBE single point with a search for lower states in our DFT code (255 atoms): 66 s on one H200.", "r²SCAN displacements of hydrogen in our DFT code, 3 runs (258 atoms): 382 to 522 s each on 16 vCPUs (AMD EPYC 9755, Intel Xeon 6975P-C)."]}